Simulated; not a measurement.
{"film": "amorphous In–Zn oxide (In:Zn = 1:1)", "defect": "an oxygen vacancy", "method": "Plane-wave PAW DFT in VASP 6.6.1, with the potentials In_d, Ga_d_GW, Zn, O and H, at 450 eV, in a periodic amorphous cell of about 72 metal atoms, made self-consistent at the one k-point (¼, ¼, ¼). Each run begins with a rough one in PBEsol, which in a charged cell gives a BRMIX warning, as it starts from neutral atoms. Every run is a single point at a structure that r²SCAN relaxed in our DFT code, in a cell that a learned potential had quenched. A defect's structure is a minimum from a search about one site. It needn't be the lowest there, nor its charge the stable one. The cell has one defect for about 100 O, and a uniform background cancels any charge. Its O are matched to the perfect film's by the least movement, which also names any vacant site, and a distance from the defect is from the nearest of that site and its H. r²SCAN and LAK are meta-GGAs, and HSE06 is a screened hybrid. A quadrupole coupling, as NMR sees it, is C_Q = eQV_zz/h, where V_zz is the largest principal value in size of the electric field gradient at the nucleus, with the atoms at rest and no spin. η is that tensor's asymmetry, from 0 to 1, and near 1 the sign of C_Q means little. Q is 2.85783 for ²H, −25.58 for ¹⁷O, 772 for ¹¹⁵In, 107 for ⁷¹Ga and 122 for ⁶⁷Zn, in mb (Pyykkö, Mol. Phys. 116, 1328, 2018), the last good to 8%. The cores are frozen, so their polarisation is left out. The atoms described are any H, any hydroxyl's O, the nearest metal to any H on metal and, where electrons are trapped, the nearby metal or pair of metals whose spheres gain most s electrons in r²SCAN. Beside an H, those must also match the metals that hold the electrons in our DFT code. If that leaves no O or no metal, the most changed one is added, which is that within 4 Å whose 1s level the defect moves most, up or down. In, Ga and Zn count as bonded to O within 2.65, 2.35 and 2.5 Å, and to H within 2.45, 2.2 and 2.25, and H to O within 1.3.", "film's_making": "The film is modelled by 7 cubic, periodic and stoichiometric cells of 162 atoms, with no surface and no hydrogen of their own. A learned potential cooled each from a melt, at 10 K/ps from 1,900 to 700 K, at no pressure. 5 more of this film's cells were dropped for beginning to crystallise. r²SCAN relaxed the cells to zero pressure, though a cube keeps a shear stress of about 1 GPa, and aged them: it put a vacancy (neutral, and +2) or a proton at each O, or a hydride beside each metal atom, relaxed, undid that and relaxed again, and kept any form that was over 0.04 eV lower with no O–O or metal–metal bond. A wider search can still find lower ones. A sputtered or ALD film isn't made so, and its structure may differ.", "known_errors": "Against PySCF's r²SCAN with all electrons in 11 small molecules, the gradients at In, Ga and Zn were on average 10 to 12% too small with the usual potentials, and 2 to 4% with semicore ones, which free the next s and p shells. With either they were about 4% too small at O, and 3% too large at H. In four cells of amorphous InGaZnO₄, semicore potentials raised In's by 10%, Ga's by 9% and Zn's by 4%. No value here is corrected for that. In five defects' cells with the usual potentials, a cutoff of 600 eV or four k-points moved an element's in r²SCAN by under 1% on average. No larger cell was tried, and no second code has repeated a film.", "lab_check": "Against seven measured couplings of Zn, Ga and O in crystalline oxides and hydroxides, r²SCAN's median miss was 20%, which misses our bar of 15%, LAK's 20% and HSE06's 18%. r²SCAN's were 20 to 26% too small at three Ga, 43% at the one Zn, and up to 17% too large at three O. With semicore potentials, which we tried afterwards, its median miss was 18%. We found none at In or H, or in a film.", "series": "Quadrupole couplings: oxygen vacancies in amorphous In–Zn oxide (In:Zn = 1:1)", "cell": {"name": "cell 7, site 131", "atoms_with_no_defect": "In36 Zn36 O90", "side_Å": 12.81, "film's_density_g/cm³": 6.32}, "charge": "0", "metals_about_the_vacant_site_in_the_perfect_film": "In3Zn", "atoms_within_4_Å_of_the_defect_or_described_below,_by_their_numbers_in_this_cell,_xyz_in_Å": "the vacant site: 0.00 0.00 0.00; Zn 40: -1.11 1.13 0.28; In 5: 0.83 -0.11 1.78; In 28: -1.03 -0.77 -1.56; O 109: 2.51 0.22 0.33; O 100: 0.53 0.13 -2.80; In 24: 2.24 0.65 -1.68; O 126: 1.23 -2.25 1.36; O 145: -2.49 0.92 -1.22; In 25: -0.61 -2.93 0.60; O 114: 0.03 -2.67 -1.48; O 121: -2.66 0.82 1.43; O 153: -0.64 3.05 0.39; O 113: -2.45 -2.20 -0.30; Zn 57: 2.82 -1.71 0.23; O 157: -0.37 0.77 3.37; O 134: 1.94 2.67 -1.36; O 86: 1.86 2.27 2.07; O 117: -1.69 -2.18 2.31; O 135: 2.76 -1.59 -1.74; In 3: 1.46 3.42 0.45; In 10: -3.38 -1.21 1.42; O 78: 2.57 -0.22 2.98", "about_this_form": ["In r²SCAN this form's highest filled level lies 0.3 to 0.7 eV under the conduction edge. "], "nuclei": [{"nucleus": "¹⁷O of atom 109", "is": "the most changed O within 4 Å", "neighbours_(and_how_many_O_each_metal_has)": "Zn at 1.95 Å (4 O), In at 2.07 Å (5 O), In at 2.14 Å (6 O), In at 2.25 Å (5 O)", "from_the_defect_Å": 2.55, "in_the_perfect_film": "Zn at 1.93 Å (4 O), In at 2.07 Å (6 O), In at 2.08 Å (6 O), In at 2.29 Å (6 O)", "moved_from_there_Å": 0.23, "in_the_perfect_film_in_r²SCAN": {"C_Q_MHz": 2.24, "η": 0.87}, "C_Q_MHz": {"r²SCAN": -1.56, "LAK": 1.44, "HSE06": -1.78}, "η": {"r²SCAN": 1.0, "LAK": 0.99, "HSE06": 0.93}}, {"nucleus": "¹¹⁵In of atom 5", "is": "a metal with a share of the trapped electrons", "neighbours": "O at 2.13, 2.18, 2.22, 2.25 and 2.62 Å; nearest metal Zn at 2.74 Å", "from_the_defect_Å": 1.96, "in_the_perfect_film": "O at 2.09, 2.11, 2.15, 2.19, 2.29 and 2.48 Å; nearest metal Zn at 2.98 Å", "moved_from_there_Å": 0.17, "s_electrons_gained_in_r²SCAN": 0.07, "in_the_perfect_film_in_r²SCAN": {"C_Q_MHz": 253, "η": 0.64}, "C_Q_MHz": {"r²SCAN": 246, "LAK": 249, "HSE06": 258}, "η": {"r²SCAN": 0.69, "LAK": 0.73, "HSE06": 0.67}}, {"nucleus": "⁶⁷Zn of atom 40", "is": "a metal with a share of the trapped electrons", "neighbours": "O at 1.95, 1.98 and 2.05 Å; nearest metal In at 2.64 Å", "from_the_defect_Å": 1.61, "in_the_perfect_film": "O at 1.93, 1.93, 1.95 and 2.00 Å; nearest metal Zn at 2.86 Å", "moved_from_there_Å": 0.37, "s_electrons_gained_in_r²SCAN": 0.06, "in_the_perfect_film_in_r²SCAN": {"C_Q_MHz": 16.9, "η": 0.45}, "C_Q_MHz": {"r²SCAN": 10.9, "LAK": 11.8, "HSE06": 11.3}, "η": {"r²SCAN": 0.72, "LAK": 0.51, "HSE06": 0.58}}], "other_atoms_within_4_Å": {"columns": "the atom (and its neighbours), its distance from the defect in Å, C_Q in MHz in the perfect film in r²SCAN, the same here in r²SCAN, LAK and HSE06, and η here in r²SCAN", "rows": ["In 28 (5 O, was 6 O) 2.03 -175 -120 -125 123 0.94", "O 100 (In4) 2.85 1.52 1.70 1.57 1.79 0.83", "In 24 (5 O, was 6 O) 2.88 281 140 140 146 0.15", "O 126 (In2Zn2) 2.90 1.70 2.27 2.06 2.35 0.41", "O 145 (In2Zn2) 2.92 5.25 5.38 5.10 5.61 0.50", "In 25 (5 O) 3.05 -77 -89 -88 -94 0.34", "O 114 (In2Zn2) 3.05 3.05 -3.16 -3.01 -3.26 0.74", "O 121 (In3Zn) 3.13 -1.61 -0.78 -0.77 -0.87 0.63", "O 153 (InZn3) 3.14 -1.96 -1.33 -1.36 -1.32 0.05", "O 113 (In4) 3.30 -3.13 -3.25 -3.07 -3.38 0.88", "Zn 57 (4 O) 3.31 -16.1 -16.3 -16.6 -17.0 0.91", "O 157 (In3Zn) 3.47 -2.83 -2.55 -2.31 -2.74 0.20", "O 134 (In3) 3.56 5.79 5.65 5.23 5.94 0.46", "O 86 (In3Zn) 3.59 2.83 3.64 3.32 3.86 0.60", "O 117 (In3) 3.60 4.61 4.47 4.12 4.76 0.33", "O 135 (In2Zn2) 3.63 1.62 1.96 1.82 2.06 0.77", "In 3 (4 O) 3.74 289 248 245 263 0.19", "In 10 (6 O) 3.86 228 230 229 244 0.24", "O 78 (In2Zn2) 3.94 2.60 2.86 2.71 3.02 0.52"]}, "run_times": ["r²SCAN ground state, with core levels and field gradients, in VASP, 2 runs (161 to 162 atoms): 516 to 746 s each on 16 vCPUs (AMD EPYC, Intel Xeon).", "LAK ground state, with core levels and field gradients, in VASP (161 atoms): 823 s on 16 vCPUs (Intel Xeon).", "HSE06 ground state, with core levels and field gradients, in VASP (161 atoms): 2,449 s on 16 vCPUs (Intel Xeon)."]}